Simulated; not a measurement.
{"formula": "Y5Al3C4", "space_group": "P4/mbm", "property": "barrier to an atom's migration", "of": {"atom": "Al", "mechanism": "interstitial", "path": "the easiest that leads in all three directions"}, "method": {"name": "r²SCAN in a supercell, on paths from nudged elastic bands in the learned potential PET-MAD", "program": "The DFT code, with UPET 0.3.1 and ASE 3.30 for the paths", "known_error": ""}, "notes": ["The barrier is the least energy, above the lowest form of one isolated interstitial, at which the hops that were found join into one network in three directions. The energy to make the interstitial, its binding to other defects, and zero-point motion are left out.", "The supercell has 72 atoms and repeats every 10.5 Å, with the crystal's lattice held. The interstitial is neutral, since the crystal is a metal.", "The potential's own figures, the hops' lengths and the size corrections come from structures that the learned potential PET-MAD relaxed and DFT didn't. The potential was trained on r²SCAN.", "Each energy has its own size correction, for the strain between the defect and its periodic copies, which the potential finds in a cell of 288 atoms.", "The limiting hop is that of DFT's path, and needn't be the one that sets the potential's own barrier.", "An element's sites are numbered in the order in which the structure lists them.", "The search follows a limited number of forms and hops, and can miss a lower path.", "Fixed settings of the search for hops, unless a run says otherwise: BFGS relaxes the defect's forms to 0.015 eV/Å or for 150 steps, whichever comes first. Each hop is first relaxed halfway along, in up to 5 of the roomiest ways past the atoms in between. Only hops that may bear on a barrier, and a few more, get a band, by one of those ways. Another way gets one only if its middle lies below that band's top, so a lower way can be missed. A band starts with 5 to 9 images between its ends, and has springs of 1 eV/Å² and the improved tangent. FIRE moves it to 0.3 eV/Å or for 25 steps, and then, with its top image climbing and looser limits for the others, to 0.04 eV/Å or for 80 steps. A band that passes a resting place is split there. A top image that hasn't settled is then moved on its own, by BFGS. A hop is given up if its ends relax to other places, if over 0.12 eV/Å is left on its top image, or if an atom jumps over 2.2 Å between images. In a larger cell BFGS relaxes each form and saddle to 0.01 eV/Å or for 110 steps, with a saddle kept from moving along its unstable mode, or along its band if none is found. It counts as lost there if its fastest atom's distance to one of its 4 nearest neighbours changes by over 0.3 Å. Any band still running 120 minutes into the search is stopped, and so is any relaxation at 180 minutes.", "Fixed settings of the denser bands in PET-MAD: up to 12 hops that still have no saddle, and may decide the easiest path or the barrier that was asked for, get such bands from two starts, and keep the lower. Those have 7 to 35 images between their ends, whatever number the run has set, and springs of 5 eV/Å². FIRE moves them whole for up to 250 steps, and only then do their top images climb, by BFGS. They are given up 220 minutes into the search, and in this potential the search's other two limits on time are 180 minutes longer than usual.", "Fixed settings of DFT's correction of a hop: it takes up to 10 quasi-Newton steps, which start from the potential's force constants and move no atom over 0.2 Å. They end once the next is predicted to change the energy by under 0.02 eV, or 0.06 after the last that is allowed, and that change is added. A saddle whose first forces reach 0.15 eV/Å (rms) is also tested by a step off it, if any step is left."], "structure": {"cell": {"a": 10.904, "c": 3.514}, "sites": [["Y", "2c", 0, 0.5, 0.5], ["Y", "8i", 0.0504, 0.2293, 0], ["Al", "2b", 0, 0, 0.5], ["Al", "4h", 0.2043, 0.7043, 0.5], ["C", "4g", 0.1329, 0.6329, 0], ["C", "4h", 0.3378, 0.8378, 0.5]], "relaxed_in": "r²SCAN", "starting_structure": "a calculated one from the Materials Project"}, "values": {"barrier_in_all_three_directions_eV": 1.77, "hops_calculated_in_DFT": [{"between": "two like forms of the interstitial", "atoms_move_in_step": false, "atoms_move_by_Å": [2.81, 2.81, 1.13, 1.13], "saddle_above_the_lowest_form_eV": 1.77}, {"between": "two like forms of the interstitial", "atoms_move_in_step": false, "atoms_move_by_Å": [3.97, 1.13, 1.13], "saddle_above_the_lowest_form_eV": 1.77}, {"between": "two like forms of the interstitial", "atoms_move_in_step": false, "atoms_move_by_Å": [5.3, 1.13, 1.13], "saddle_above_the_lowest_form_eV": 1.77}, {"between": "two like forms of the interstitial", "atoms_move_in_step": false, "atoms_move_by_Å": [4.5, 2.81, 1.13, 1.13], "saddle_above_the_lowest_form_eV": 1.77}, {"between": "two like forms of the interstitial", "atoms_move_in_step": false, "atoms_move_by_Å": [4.5, 2.81, 1.13, 1.13], "saddle_above_the_lowest_form_eV": 1.78}], "neighbours_of_the_atom_that_moves_farthest": {"at_the_limiting_saddle": "1 Al at 2.28 Å and 3 Y at 2.67 to 3.10 Å", "nearest_other_atom_there": "Al at 2.76 Å"}, "size_correction_in_the_barrier_eV": 0.06, "by_the_learned_potential_alone": {"barrier_in_all_three_directions_eV": 1.74, "energies_along_the_limiting_hop_without_size_correction_eV": [0.0, 0.89, 1.68, 1.27, 1.13, 1.0, 1.11, 1.3, 1.69, 0.86, 0.01], "limiting_hop_bows_by_Å": 1.2}}, "ground_state": {"method": "r²SCAN", "program": "dft", "energy_above_hull_meV_per_atom": 10, "magnetic_order": "none"}, "notes_on_the_results": {"notes": ["As the potential relaxes it, without DFT, the interstitial is a pair of Al atoms 2.27 Å apart, in place of one on a site of Al2.", "The path also needs 1 other kind of hop, with a lower saddle, which this calculation left to the potential.", "In the potential, and before any correction for the cell's size, the limiting hop has a resting place on the way, 0.68 eV below the saddle.", "On the potential's interstitial and saddle, r²SCAN found forces of 0.10 eV/Å (rms). Relaxing them in r²SCAN moved atoms by up to 0.12 Å. That took 1 step for the interstitial and 1 step for the saddle.", "Of 8 candidate hops, the potential has a finished band for each. With no correction for the cell's size, it has the limiting hop's top at 1.69 eV. The lowest hop that this calculation left to the potential is one in which 3 atoms move together, by 3.51, 1.13 and 1.13 Å, with its top at 1.07 eV.", "The easiest path, which crosses the crystal along c, takes 0.90 eV, by a calculation that rests partly on structures which only the potential relaxed.", "In the supercell the potential has 1.07 eV for the saddle that limits its own easiest path, and on the same structures, with no atom moved, a second potential, PET-OMat, has 1.02 eV."]}, "run_times": {"this_property": ["The learned potential PET-MAD, relaxations and nudged elastic bands for an interstitial's hops, then single points of the smaller cell in PET-OMat (73 atoms, at least 8 paths, minima and saddles relaxed again with 289 atoms): 2.5 h on 16 vCPUs (AMD EPYC).", "The learned potential PET-MAD, finite-difference Hessian to precondition DFT's steps, 6 runs (73 atoms): 42 to 82 s each on 4 vCPUs, summing to 5.2 min.", "r²SCAN single point, 12 runs (73 atoms, 54 k-points): 49 s to 1.9 min each on 16 vCPUs (AMD EPYC), summing to 18 min.", "Together these used 45 vCPU-hours."]}}